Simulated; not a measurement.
{"formula": "Sr2PtGa4Sn2", "space_group": "I4/mmm", "property": "orbital make-up of the electronic states", "method": {"name": "r²SCAN, with Löwdin's projections of the states", "program": "our DFT code", "known_error": "In our tests on 61 crystals, our DFT code and VASP agreed within 0.05 eV on a centre and 1 point on a share nine times in ten, but another choice of orbitals often changes a share by 10 to 60% of itself, and typically moves a centre by 0.1 eV, or by 0.3 for an early metal's d and 0.7 for a metal's p."}, "notes": ["Our DFT code projects the states on free atoms' orbitals, made orthogonal by Löwdin's method, and our own script averages over energy, so counts and shares are approximate.", "A shell's centre is the mean energy of the middle 80% of its filled states, over all its element's atoms, and its marks are the means around their 10% and 90% points. Its count includes its share of the bonds, so a formally empty shell has one too.", "Energies are from the Fermi level, and states are counted down to −12 eV, or −17 for Ga 4s, Ga 4p, Sn 5s and Sn 5p. A shell may have gaps between its marks, so its centre is a mean and needn't be a level. Weight in a distant band can pull a mark far out, and the centre too.", "Densities of states are of both spins, and are converged to about 5%, except beside narrow peaks and in dips. Those at the Fermi level are averaged over about 0.1 eV, so beside a steep edge they take in its tail.", "The rest of the states lies in shells that aren't named, such as most elements' outer s, or in no orbital, as between the atoms. Most metals' empty p shells aren't projected on, so their neighbours' counts and shares take in part of that weight.", "The empty d shell of Sr is projected on for the shares, and not for the counts.", "The d shell of Sr is wide enough to take in part of the neighbours' states, so its weight at the Fermi level can be too high.", "These states are calculated without spin–orbit coupling, which would split Pt 5d and Sn 5p."], "values": {"filled_shells": {"Pt 5d": {"electrons_per_atom": 9.0, "centre_eV": -3.86, "lower_mark_eV": -5.4, "upper_mark_eV": -2.1}, "Ga 4s": {"electrons_per_atom": 1.4, "centre_eV": -6.04, "lower_mark_eV": -9.4, "upper_mark_eV": -1.7}, "Ga 4p": {"electrons_per_atom": 2.2, "centre_eV": -3.21, "lower_mark_eV": -8.1, "upper_mark_eV": -0.8}, "Sn 5s": {"electrons_per_atom": 1.4, "centre_eV": -7.59, "lower_mark_eV": -10.3, "upper_mark_eV": -2.8}, "Sn 5p": {"electrons_per_atom": 2.8, "centre_eV": -3.31, "lower_mark_eV": -7.2, "upper_mark_eV": -1.2}}, "states_at_the_fermi_level_per_eV_per_atom": 0.29, "mean_states_per_eV_per_atom_in_ranges_from_the_fermi_level": {"−1.5 to 0 eV": 0.33, "−0.3 to 0 eV": 0.27, "0 to 0.3 eV": 0.27, "0 to 1.5 eV": 0.4}, "shares_at_the_fermi_level_percent": {"Sr 4d": 28, "Ga 4p": 28, "Sn 5p": 16, "Ga 4s": 11, "Pt 5d": 8, "Sn 5s": 3, "the rest": 5}, "states_at_the_fermi_level_per_eV_per_atom_of_its_element": {"Sr 4d": 0.37, "Pt 5d": 0.22, "Ga 4s": 0.072, "Ga 4p": 0.18, "Sn 5s": 0.045, "Sn 5p": 0.21}}, "structure": {"cell": {"a": 6.622, "c": 9.442}, "sites": [["Sr", "4d", 0, 0.5, 0.25], ["Pt", "2a", 0, 0, 0], ["Ga", "8h", 0.2777, 0.2777, 0], ["Sn", "4e", 0, 0, 0.2914]], "relaxed_in": "r²SCAN", "starting_structure": "a calculated one from the Alexandria database"}, "ground_state": {"method": "r²SCAN", "program": "our DFT code", "energy_above_hull_meV_per_atom": 134, "magnetic_order": "none"}, "notes_on_the_results": {"notes": ["Within 1.5 eV of the Fermi level the density of states, per eV and atom and averaged over about 0.1 eV, is highest (0.53) at +0.50 eV. Within 1.5 eV of the Fermi level it is lowest (0.22) at −0.35 eV."]}, "run_times": {"this_property": ["Our DFT code, r²SCAN single point with density of states, 2 runs (9 atoms, 8×8×8 k-mesh, 14×14×14 k-mesh for the density of states): 26 to 27 s each on 16 vCPUs (AMD EPYC).", "Of these, the runs added for the analysis of the shells (methods run: r²SCAN) used 7.2 vCPU-minutes.", "Of these, the runs added for the analysis of the Fermi level (methods run: r²SCAN) used 6.9 vCPU-minutes.", "A calculation may also rest on runs that weren't added for it."]}}